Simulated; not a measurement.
{"formula": "NaW2O2Br6", "space_group": "Imm2", "property": "band gap", "method": {"name": "HSE06, without phonons or spin–orbit coupling", "program": "dft", "known_error": "In our tests HSE06 left no gap in two magnets that are measured to have one of about 1 eV or more."}, "notes": ["The calculation keeps the crystal's symmetry, so it could miss a gap that needs orbitals or charges to order, or atoms to pair.", "Spin–orbit coupling, which is left out, can open a gap in a partly filled 4d or 5d shell.", "An atomic sphere holds only a third to three quarters of a 4d or 5d ion's spin.", "The remaining notes are on the crystal's structure and ground state.", "The magnetic orders were compared without spin–orbit coupling, which is strong on W, and can change which is lowest.", "r²SCAN+U+rVV10 can choose the wrong magnetic order, or give one to a crystal that really has none.", "A U can give moments to a compound with one d electron that really has none, as it does the metal SrVO₃, and VO₂, whose ions really pair.", "With a U, an order of the d orbitals can distort a crystal far more than it really does."], "caution": "The crystal's structure or ground state is in some doubt; see the notes after the results.", "values": {"band_gap_eV": 0.0, "sizes_of_the_largest_moments_within_atomic_spheres_μB": {"W": 0.62}}, "structure": {"cell": {"a": 3.779, "b": 12.744, "c": 11.083}, "sites": [["Na", "2a", 0, 0, 0], ["W", "2b", 0, 0.5, 0.1702], ["W", "2b", 0, 0.5, 0.8204], ["O", "2a", 0, 0, 0.3241], ["O", "2a", 0, 0, 0.6606], ["Br", "4d", 0, 0.3594, 0.995], ["Br", "4d", 0, 0.3601, 0.6588], ["Br", "4d", 0, 0.3616, 0.3313]], "relaxed_in": "r²SCAN+U+rVV10 (U = 3 eV on W)", "starting_structure": "a calculated one from the Materials Project"}, "ground_state": {"method": "r²SCAN+U+rVV10", "program": "dft", "energy_above_hull_meV_per_atom": 16, "band_gap_eV": 0.0, "band_gap_with_spin_orbit_eV": 0.0, "magnetic_order": "antiferromagnetic"}, "notes_on_the_results": {"notes": ["The remaining notes are on the crystal's structure and ground state.", "The crystal's relaxation began in space group Immm with 11 atoms in the primitive cell, and didn't keep that symmetry.", "The ground state's Fermi level lies about 0.8 eV above a gap of about 0.6 eV, with 2 electrons between them for every 22 atoms.", "A U works against bonds between atoms of Mo or W, and favours moments in their place. In this crystal, atoms of Mo or W have moments, and their polyhedra share edges or faces. Not all such neighbours really bond. But if these do, their moments, their couplings and the gap may be false, and a form with shorter bonds may be more stable. An oxide may also seem much more stable than it is: of 36 with such moments, the U lowered the energy above the hull in 28, and by over 100 meV per atom in 11.", "The crystal comes out as a metal with its U, which suits insulators: a U favours moments, and an order of charges or orbitals that would open a gap can be missed."]}, "run_times": {"this_property": ["HSE06 single point with band energies, 2 runs (22 atoms, 40 k-points, bands at 3 k-points, spin-polarised): 92 s to 1.8 min each on 32 vCPUs (AMD EPYC).", "PBEsol+U single point, 3 runs (22 atoms, 12 k-points, spin-polarised): 15 to 36 s each on 4 vCPUs (AMD EPYC), summing to 72 s.", "PBEsol+U search for the lowest filling of the orbitals (22 atoms, 12 k-points, spin-polarised, light settings): 2.5 min on 4 vCPUs (AMD EPYC).", "Together these used 2.0 vCPU-hours."]}}